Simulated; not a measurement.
{"formula": "Zr4FePt", "space_group": "P4/mcc", "property": "magnetocrystalline anisotropy and orbital moments", "method": {"name": "r²SCAN with spin–orbit coupling, in the projected form, by second variation, summed by tetrahedra", "program": "dft", "known_error": "On 20 ferromagnetic metals in our tests, given their measured structures and orders, it had the measured easy direction for 16 and the anisotropy constant within a factor of two for 10, but another order can reverse its sign. r²SCAN has no unique form for spins that can tilt. On 60 random magnets with small cells, in the DFT code but with smearing, older PAW data and coarser k-meshes, the spin–orbit part in its multicollinear form, which we trust less, differed from the projected form's by a median of 21%, and had the other sign for 6. In the projected form, second variation came within 10% of self-consistent runs for 56 of the 58 of those that had both."}, "notes": ["With so heavy an element, second variation can be a third off a self-consistent result.", "The anisotropy is for 0 K, and includes the dipolar energy. We haven't tested the orbital moments against measurements.", "The remaining notes are on the crystal's structure and ground state.", "r²SCAN puts the magnetic metals Cr, Fe and Co too low in energy beside many of their compounds, so one that has been made can seem unstable, most of all where that element is among its competing phases.", "r²SCAN can give a metal moments that are too large, or that the real one lacks, and can choose the wrong order."], "caution": "The crystal's structure or ground state is in some doubt; see the notes after the results.", "structure": {"cell": {"a": 6.579, "c": 5.475}, "sites": [["Zr", "8m", 0.1597, 0.3277, 0], ["Fe", "2a", 0, 0, 0.25], ["Pt", "2c", 0.5, 0.5, 0.25]], "relaxed_in": "r²SCAN", "starting_structure": "a calculated one from the Alexandria database"}, "values": {"anisotropy_constant_MJ_per_m3": -0.34, "anisotropy_energy_meV_per_magnetic_atom": -0.25, "easy_plane_at_right_angles_to": "c", "direction_is_clear_of_the_k_point_error": true, "spin_magnetisation_T": 0.16, "orbital_moments_μB": {"spins along c": {"Zr": -0.006, "Fe": 0.046, "Pt": 0.017}, "spins along [110]": {"Zr": -0.002, "Fe": 0.043, "Pt": 0.004}}}, "ground_state": {"method": "r²SCAN", "program": "dft", "energy_above_hull_meV_per_atom": 68, "magnetic_order": "ferromagnetic", "kind_of_order_is_decided_in_this_method": false}, "notes_on_the_results": {"notes": ["Spin–orbit coupling is added to the collinear state by second variation. In r²SCAN the spin moments within atomic spheres are Zr −0.09, Fe 2.19 μB.", "The spins lie in the plane at right angles to c. Along c they cost 0.250 meV per magnetic atom more, so K = −0.338 MJ/m³, to within about 0.134 from the k-points and how they are summed.", "In meV per magnetic atom, the energy along [110] less that along c is made of −0.48 from spin–orbit coupling in second variation with smearing, +0.20 from removing the smearing and +0.03 from the dipolar fields between the atoms (without a sample's shape). Half the change in each element's spin–orbit energy is Zr −0.49, Fe −0.14, Pt +0.01. That splits what two elements cause together equally between them, and would add up to the first part if second order were exact.", "Orbital moments are means over a site's atoms, projected on orthogonalised (Löwdin) atomic orbitals, in second variation, and positive where parallel to the atom's spin.", "The anisotropy field 2|K|/M would be 5.5 T, but no field, magnetic hardness or energy product is given as a value where μ₀M is under 0.2 T.", "The dipolar part is summed over the spin density of the run without spin–orbit coupling. It leaves out each atom's field on itself, taking an atom to be all the points that lie nearest to it. With touching spheres as the atoms, it would be +0.034 meV per magnetic atom, in place of +0.032.", "In its projected form, r²SCAN sees the spin density only along the direction that is being tested, so a tilt of the spins away from that direction has no exchange field.", "The finest k-mesh has 6,048 points. The directions' energies are summed on it by tetrahedra, which have no smearing but converge more slowly with the k-mesh. The density, the spin and orbital moments and the elements' shares have a Gaussian smearing of 0.1 eV. The PAW data and the cutoff, of 627 eV, are the defaults of the DFT code.", "The remaining notes are on the crystal's structure and ground state.", "The magnetic order is undecided, since the lowest states are too close to rank with confidence."]}, "run_times": {"this_property": ["r²SCAN single point (12 atoms, 224 k-points, spin-polarised): 34 s on 8 vCPUs (Intel Xeon).", "NumPy and SciPy, dipolar sum over the spin density: 8 s on 8 vCPUs (Intel Xeon).", "r²SCAN single point with force-theorem magnetic anisotropy, continued from the converged state, 2 runs (12 atoms, 224 k-points, spin-polarised): 4.1 min (1,792-point k-mesh for the non-self-consistent bands) and 7.6 min (6,048-point k-mesh for the non-self-consistent bands) on 8 vCPUs (Intel Xeon).", "Together these used 99 vCPU-minutes."]}}